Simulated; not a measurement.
{"property": "binding energies and charge levels of a defect pair", "host": "germanium", "formula": "Ge", "space_group": "Fd-3m", "defect": "B on a site of Ge next to Sb on a site of Ge", "symbol": "B_Ge–Sb_Ge", "method": "The defects' values and the gaps are calculated by DFT, and not measured. The main ones are the hybrid HSE06's, with r²SCAN's beside them where those were obtained. The program is the DFT code, a plane-wave PAW code, at 420 eV, with one mean-value k-point in each supercell. In every functional the cell is held at r²SCAN's lattice, and the host's sites and the distances between them are r²SCAN's. At each charge r²SCAN relaxed many starts in the small cell (sites, bonds made or broken, spins and random moves), and the best of those in the main cell. HSE06 then relaxed the best few at the charges that might be stable, with further starts where a carrier might settle on one atom. In the main cell the lowest states' energies add r²SCAN's change from that k-point to a 2×2×2 mesh. Charged cells have Kumagai and Oba's correction (Phys. Rev. B 89, 195205), by our own code, with the static permittivity. Band edges are the perfect crystal's in the same functional, a hybrid's from a coarse mesh plus r²SCAN's change to a fine one, and they aren't shifted to the measured gap. As a check of the size, r²SCAN's lowest structures were relaxed again in the large cell. There is no spin–orbit coupling, dispersion term or vibrational energy. Each run's spin is collinear and fixed. Open shells with no net spin were tried only on dangling bonds in a covalent crystal, or where some moments had turned over by themselves. Holes on separate anions were mostly tried only with parallel spins, so their net spin is undecided.", "known_error": "Against 60 measured levels of pairs, most of them in Si and none a deep one in an oxide, this method's HSE06 missed by 0.09 eV on average and by at most 0.42, so close levels or spins may be in the wrong order, and 14 of the 60 came out metastable or at or beyond a band's edge. Against 18 measured binding energies HSE06 missed by 0.21 eV on average and by at most 0.74, nearly always binding too strongly. Other functionals' values weren't checked against measurements. Levels in wide-gap oxides and nitrides are probably less sure, since they move with the share of exact exchange. The large cell moved about 95% of r²SCAN's levels and bindings by 0.09 eV or less, though it tends to move a layered host's further. Searching 61 defects again, with three times the random moves, found a lower state in HSE06 for 5 of them, by 0.2 to 0.5 eV, and at 7 of 183 stable charges.", "definitions": "The two parts are nearest neighbours of their kinds of site, and an interstitial lies beside its partner or on an atom beside it. A binding energy is the separate parts' energy less the pair's, so it's positive where they attract. At a fixed charge the parts share it in the cheapest way that their counted states allow, which may leave a hole (h⁺) or an electron (e⁻) to the crystal. At a given Fermi level each has its own stable charge, and electrons come and go at that level. A neutral defect is the lowest of its neutral state and its charged ones with their carriers given to the crystal, at the band's edge or self-trapped. Each charge has the lowest sites, shape and spin that were found for it, so a level may join states on unlike sites. Levels are thermodynamic. Stable charges, structures and unlabelled values are HSE06's. A level at or just beyond an edge is of a localised state, and may lie inside the real gap, above all where HSE06's is too narrow. Another functional's values are for the same charges, from its own valence band, and may lie outside its own gap. They're left out where no such state was obtained in it, or its lowest isn't counted. A state isn't counted if a carrier has over 30% of its weight spread on the far half of the atoms, so shallow, hydrogen-like levels are missing, and such a donor or acceptor shows as charged across the gap. Nor is one in which the host breaks down at an extreme charge, by joining its anions with more holes than the parts bring or by further atoms leaving their sites, though most that have a milder charge's shape do count, as do most pairs with v_O at +2. Such states weren't searched in full. A state's energy is its cell's less the perfect cell's, with its electrons exchanged at the valence band's top and no reservoir for its atoms. Its nearest atoms are in Å from its middle. An atom's moment is the spin in its share of the cell, which can be a neighbour's dangling bond's. A small v is a vacancy.", "notes_with_values_in_HSE06_unless_they_name_another_method": [], "band_gap_eV": {"HSE06": 0.75, "r2SCAN": 0.35}, "binding_energies": {"at_fixed_charge": [{"reaction": "B_Ge(-1) + Sb_Ge(+1) → B_Ge–Sb_Ge(0)", "binding_eV": {"HSE06": 0.4, "r2SCAN": 0.4, "r2SCAN_in_the_large_cell": 0.38}}], "by_fermi_level_in_HSE06": [{"fermi_level": "the valence band's top", "reaction": "B_Ge(-1) + Sb_Ge(+1) → B_Ge–Sb_Ge(0)", "binding_eV": {"HSE06": 0.4}}, {"fermi_level": "mid-gap", "reaction": "B_Ge(-1) + Sb_Ge(+1) → B_Ge–Sb_Ge(0)", "binding_eV": {"HSE06": 0.4}}, {"fermi_level": "the conduction band's bottom", "reaction": "B_Ge(-1) + Sb_Ge(+1) → B_Ge–Sb_Ge(0)", "binding_eV": {"HSE06": 0.4}}], "between_neutral_defects_in_HSE06": {"binding_eV": {"HSE06": 1.15}, "with_their_carriers_in_the_crystal": ["B_Ge(-1)", "Sb_Ge(+1)"]}, "further_apart_in_r2SCAN": {"charge": 0, "about": "Some pairings beyond nearest neighbours, on the nearest pair's kinds of site, each relaxed once at its spin, with no search. A negative energy means that it's bound more strongly.", "pairings": [{"sites_apart_Å": 4.01, "energy_above_the_nearest_pair_eV": {"r2SCAN": 0.12}}, {"sites_apart_Å": 4.71, "energy_above_the_nearest_pair_eV": {"r2SCAN": 0.19}}, {"sites_apart_Å": 5.68, "energy_above_the_nearest_pair_eV": {"r2SCAN": 0.21}}]}}, "stable_charges_in_HSE06": [0], "charge_transition_levels": [], "parts_alone": {"B_Ge": {"stable_charges_in_HSE06": [-1], "charge_transition_levels": []}, "Sb_Ge": {"stable_charges_in_HSE06": [1], "charge_transition_levels": []}}, "states": [{"method": "HSE06, with r²SCAN's change to the finer mesh in its energy", "charge": 0, "stable_for_fermi_levels_eV": [0.0, 0.75], "net_spin_μB": 0, "structure": "One Sb lies on a 4-fold site of Ge, with 1 B at 2.32 Å and 3 Ge at 2.65 Å. One B lies on a 4-fold site of Ge, with 3 Ge at 2.14 Å and 1 Sb at 2.32 Å. Those two atoms are 2.32 Å apart.", "energy_eV": {"HSE06": 1947.936}, "of_which_Kumagai_Oba_correction_eV": 0, "nearest_atoms": ["Sb -0.67 -0.67 0.67", "B 0.67 0.67 -0.67", "Ge -0.64 1.87 -1.87", "Ge 1.87 1.87 0.64", "Ge 1.87 -0.64 -1.87", "Ge -2.29 -2.29 -0.67", "Ge -2.29 0.67 2.29", "Ge 0.67 -2.29 2.29"]}], "search": {"charges_tried": [-2, -1, 0, 1, 2], "r2SCAN_relaxations_in_the_small_cell": 205, "r2SCAN_relaxations_in_the_main_cell": 6, "HSE06_relaxations": 1}, "host_crystal": {"lattice": "relaxed in r²SCAN", "primitive_cell_Å": ["0.0000 2.8377 -2.8377", "-2.8373 -2.8377 0.0000", "0.0000 2.8377 2.8377"], "atoms_Å": ["Ge -2.1280 0.7094 -2.1283", "Ge -0.7093 2.1283 2.1283"], "static_permittivity_in_r2SCAN_xx_yy_zz": [17.6, 17.6, 17.6], "supercells": {"small": {"atoms": 64, "nearest_image_Å": 11.3}, "main": {"atoms": 216, "nearest_image_Å": 17.0, "matrix": [[3, 6, 3], [3, 0, 3], [3, 0, -3]], "k_point": [0.23, -0.23, -0.25]}, "large": {"atoms": 440, "nearest_image_Å": 23.7}}}, "run_times": ["search of many r²SCAN relaxations, four at a time, in the small cell, 9 runs (64 atoms): 558 to 1,970 s each on 16 vCPUs (AMD EPYC).", "r²SCAN relaxation, in the main cell: 79 s on 32 vCPUs (AMD EPYC).", "r²SCAN relaxation, in the main cell, 9 runs: 6 to 10 s each on one H100.", "HSE06 band edges, in the primitive cell (2 atoms): 10 s on 32 vCPUs (AMD EPYC).", "r²SCAN band edges, in the primitive cell, 2 runs (2 atoms): 6 to 20 s each on 32 vCPUs (AMD EPYC).", "HSE06 relaxation, in the main cell, 2 runs: 16 to 19 s each on one H100.", "r²SCAN single point, in the main cell on 2×2×2 k-points: 239 s on 32 vCPUs (AMD EPYC).", "r²SCAN single point, in the main cell on 2×2×2 k-points, 5 runs: 11 to 12 s each on one H100.", "r²SCAN single point, in the main cell: 5 s on one H100.", "r²SCAN relaxation, in the large cell, 2 runs: 14 to 18 s each on one H100."]}